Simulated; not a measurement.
{"formula": "FeB4", "space_group": "Pnnm", "property": "magnetic moments under pressure", "method": {"name": "r²SCAN, from cells of slightly less and more volume with the shape and atoms relaxed, at 0 K", "program": "dft", "known_error": "In our tests of r²SCAN on three strongly magnetic metals, the net moment's fall with pressure was within 12% of the measured one in two of them, but three times too small in YFe₂, and in 29 crystals whose d ln m/d ln V was 1 or more, another meta-GGA found no magnetic order in half, and typically differed by a factor of two in the rest."}, "notes": ["The remaining notes are on the crystal's structure and ground state.", "The measured crystal that matches it was made under high pressure, and may be only metastable at normal pressure.", "r²SCAN puts the magnetic metals Cr, Fe and Co too low in energy beside many of their compounds, so one that has been made can seem unstable, most of all where that element is among its competing phases."], "caution": "The crystal's structure or ground state is in some doubt; see the notes after the results.", "structure": {"cell": {"a": 4.515, "b": 5.251, "c": 2.997}, "sites": [["Fe", "2a", 0, 0, 0], ["B", "4g", 0.1618, 0.3731, 0], ["B", "4g", 0.2478, 0.6874, 0]], "relaxed_in": "r²SCAN", "starting_structure": "a measured one from the Crystallography Open Database"}, "values": {"log_moment_slope_with_log_volume": null, "hydrostatic_bulk_modulus_GPa": 275}, "measured": ["The measured bulk modulus is 252 GPa, at room temperature, by x-ray diffraction under pressure, on a single crystal (Gou et al., arXiv:1304.5106, 2013).", "Crystals usually soften as they warm, so a modulus that is measured at room temperature tends to lie below the true one at 0 K.", "Measured: bulk modulus 252 GPa (orthorhombic Pnnm, 300 K, single crystal X-ray diffraction in diamond anvil cell)."], "ground_state": {"method": "r²SCAN", "program": "dft", "energy_above_hull_meV_per_atom": 14, "magnetic_order": "ferromagnetic", "kind_of_order_is_decided_in_this_method": false}, "notes_on_the_results": {"notes": ["With 2% less and more volume (steps of 0.02 in ln V), and the shape and atoms relaxed, in the same magnetic order, the pressure changes by +5.71 and −5.27 GPa, which is a bulk modulus of 275 GPa. Each 1% of volume changes a by 0.44%, b by 0.20% and c by 0.36%.", "The moments are too weak for a slope, at 0.046 μB per atom. From the squeezed cell to the stretched one, the integral of the spin density's size is 0.042, 0.046 and 0.050 μB per atom.", "The remaining notes are on the crystal's structure and ground state.", "The magnetic order is undecided, since the lowest states are too close to rank with confidence. DFT often gives a metal weak moments that the real one lacks, so this one's may not be real."]}, "run_times": {"this_property": ["r²SCAN relaxation in a fixed cell, 6 runs (10 atoms, 1,232 k-points, spin-polarised): from 33 s (3 steps) to 1.8 min (5 steps) on 16 vCPUs, summing to 6.0 min."]}}